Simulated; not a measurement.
{"step": "CH3N(CH3)CHO* → CH3N(CH)CH3* + O*", "face": "Cu(111)", "about": "Part of a network of reactions for the thermal atomic layer deposition of Cu on itself. The slab was cut from the crystal at rev-vdW-DF2's lattice (a = 3.608 Å), and is 6.2 Å thick, with its lowest 50% of atoms held. In rev-vdW-DF2's tests of this slab with Cl, CO and an adatom, a finer k-mesh than the energies' moved an energy of adsorption by up to 0.02 eV (1.4%), a wider cell (where the site was the same) by 0.03 eV (2.2%), and more held layers by 0.04 eV (3.0%), where the percentages are of those energies' mean size.", "method": "Plane-wave PAW DFT in our DFT code. rev-vdW-DF2 made the structures and vibrations, from starts that learned potentials proposed, and r²SCAN+rVV10, optB88-vdW and RPBE are single points on those structures. optB88-vdW is close kin to rev-vdW-DF2, so their agreement shows little, and RPBE has no dispersion, so it binds large fragments too weakly. A star marks what is adsorbed. Each fragment is alone in its cell on a clean face, where a film that grows is crowded and rough. Energies are electronic, with no zero-point energy unless they say so. The slab is Cu64, with its lowest 32 atoms held, in a cell of 0.90 nm² by 25 Å, with a dipole correction. Its k-mesh is 2×2 shifted for structures and 4×4 shifted for energies, which are extrapolated from a Gaussian smearing of 0.2 eV. Each energy had a search for lower electronic states. rev-vdW-DF2's also tested for a magnet, and the other methods have spin only where it found one. Wavenumbers are with the slab held still, so by the reduced mass the stretch of a bond to one of its atoms is too low, by up to about half where that atom is much the lighter. Reactants and products are each at their lowest found, and apart, from runs that aren't among those timed here. Free molecules and solids were relaxed in rev-vdW-DF2 too, in cells and meshes of their own, and each method has one cutoff for them and the slab. Atoms count as bonded within 1.22 times the sum of their covalent radii plus 0.1 Å, and hollows of different stacking aren't told apart.", "search": "The learned potential PET-MAD began 18 scans and 40 guesses with the bonds half made, and refined the lowest, which it also tried at 24 other places. Another learned potential climbed from 32 copies of the lowest tops. DFT tried 4 of the lowest paths, and a lower one may exist. Moves between sites and conformers are taken to be faster than the step. One calculator jumped between all these structures, which is the likely cause of any warning on its trajectory's energy.", "known_errors": ["Against 15 barriers of small molecules on Ru, Rh, Ir and NiAl, derived from measurements (three are those of functionals that match molecular beams, one of them RPBE), the mean absolute error was 0.41 eV (46% of the mean size) in rev-vdW-DF2, 0.50 (55%) in r²SCAN+rVV10, 0.35 (39%) in optB88-vdW and 0.16 (18%) in RPBE. On average rev-vdW-DF2 put the 7 from the gas 0.56 eV (77%) too low, the 5 splittings on the surface 0.29 eV (31%) too low and the 3 recombinations 0.28 eV (22%) too high. In rev-vdW-DF2, 29 differences between them of over 0.2 eV (0.87 on average) were 58% off, and 86% had the right sign. So rev-vdW-DF2 missed our pass mark (0.2 eV and 25%, with differences under 50% off and 85% right in sign). RPBE met it. Trends between faces are barely tested. No measured case had a halogen, a precursor or a large ligand, or was on Mo or a silicide.", "A random 162 steps were searched again on PET-MAD alone, about three times as hard and from another seed. In rev-vdW-DF2 its top was over 0.1 eV lower (about 14% of a typical barrier) in 24, and that much higher in 11. Only 10 of the lower ones were converged saddles that lead to the products, and those were at most 0.5 eV lower.", "As a test of the program alone, VASP made r²SCAN+rVV10 single points on the same structures for 1099 steps of smaller fragments without spin. Its barriers differed from our DFT code's by a mean 0.004 eV (0.6% of their mean size), and by at most 0.03."], "outcome": "The top is a saddle that was converged on DFT's forces, with a negative curvature along its mode. DFT relaxations from its two sides gave the structures before and after it. Those could stop at 0.05 eV/Å, so either may be a shelf and no true minimum.", "top_above_the_reactants_eV": {"rev-vdW-DF2": 1.74, "r²SCAN+rVV10": 1.66, "optB88-vdW": 1.75, "RPBE": 1.95, "range": "0.29 eV, 16% of their mean size (0.09 eV without RPBE)"}, "top_above_the_free_molecule_eV": {"rev-vdW-DF2": 1.1, "r²SCAN+rVV10": 0.78, "optB88-vdW": 1.0, "RPBE": 2.17, "range": "1.39 eV, 110% of their mean size (0.32 eV without RPBE)", "signs": "agree"}, "reaction_energy_eV": {"rev-vdW-DF2": 1.34, "r²SCAN+rVV10": 1.13, "optB88-vdW": 1.39, "RPBE": 1.64, "range": "0.51 eV, 37% of their mean size (0.26 eV without RPBE)", "signs": "agree"}, "rates": {"about": "By transition-state theory, at kT/h over the highest in free energy of the top and the two sides, with no tunnelling, diffusion or count of equivalent paths. Where two fragments meet, a constant is per site, and is to be multiplied by both coverages. The adsorbate's atoms vibrate harmonically on a rigid slab, with imaginary modes and those under 50 cm⁻¹ raised to that, which understates the entropy of what is loosely bound.", "°C": [200, 300, 400], "forward": {"rev-vdW-DF2_zero_point_change_to_the_top_eV": -0.07, "rev-vdW-DF2_prefactor_over_the_top_at_300_°C_per_s": "8.5e+11", "log10_rate_constant_per_s": {"rev-vdW-DF2": [-5.9, -2.7, -0.5], "r²SCAN+rVV10": [-5.1, -2.1, 0.0], "optB88-vdW": [-6.0, -2.8, -0.6], "RPBE": [-8.1, -4.6, -2.1], "range": [3.0, 2.5, 2.1], "range_without_RPBE": [0.9, 0.7, 0.6]}}, "backward": {"rev-vdW-DF2_zero_point_change_to_the_top_eV": 0.01, "rev-vdW-DF2_prefactor_over_the_top_at_300_°C_per_s": "3.3e+12", "log10_rate_constant_per_s": {"rev-vdW-DF2": [8.2, 9.0, 9.5], "r²SCAN+rVV10": [6.8, 7.8, 8.5], "optB88-vdW": [8.6, 9.3, 9.8], "RPBE": [9.2, 9.8, 10.2], "range": [2.4, 2.0, 1.7], "range_without_RPBE": [1.8, 1.5, 1.3]}}, "from_the_gas": {"about": "Of an ideal gas that is trapped at every collision, and then either leaves or takes this step, on 15 sites a nm².", "collisions_per_site_and_s_at_10_Pa": [9400.0, 8600.0, 7900.0], "log10_chance_per_collision": {"rev-vdW-DF2": [-16.3, -14.2, -12.6], "r²SCAN+rVV10": [-12.9, -11.4, -10.3], "optB88-vdW": [-15.4, -13.4, -12.0], "RPBE": [-27.7, -23.6, -20.7], "range": [14.8, 12.2, 10.4], "range_without_RPBE": [3.4, 2.8, 2.3]}}}, "in_rev-vdW-DF2": {"apart": {"CH3N(CH3)CHO*": "O to 1 Cu", "CH3N(CH)CH3*": "C to 2 Cu", "O*": "O to 3 Cu"}, "along_the_path": {"before": {"eV_against_the_top_on_the_structures_mesh": -1.8, "parting_C10–O12_Å": 1.25, "bonded": "O to 1 Cu"}, "top": {"eV_against_the_top_on_the_structures_mesh": 0.0, "parting_C10–O12_Å": 1.98, "bonded": "C to 1 Cu; O to 3 Cu"}, "after": {"eV_against_the_top_on_the_structures_mesh": -0.53, "parting_C10–O12_Å": 3.09, "bonded": "C to 1 Cu; O to 3 Cu"}}, "at_the_top": {"bonds_to_the_slab_Å": {"C10–Cu(s)": [1.95], "O12–Cu(s)": [1.89, 1.9, 2.23]}, "own_bonds_Å": {"C1–N5": 1.46, "N5–C6": 1.46, "N5–C10": 1.33}, "bader_charge_e": -0.73, "bader_charges_e": {"C1": 0.33, "N5": -1.12, "C6": 0.34, "C10": 0.48, "O12": -0.92}, "work_function_eV": {"clean": 5.02, "with_it": 3.77}, "d_band_centre_of_the_bonded_atoms_when_clean_eV": -2.44, "largest_move_of_a_slab_atom_Å": 0.25, "wavenumbers_cm-1": "139i 51 75 79 118 141 166 202 251 325 373 433 476 630 847 929 1022 1074 1115 1126 1152 1316 1380 1392 1412 1424 1434 1444 1505 2902 2931 2966 2992 2993 3014 3050", "structure_Å": "C1 0.00 0.00 3.14; H2 -0.40 0.53 4.02; H3 1.10 0.12 3.12; H4 -0.42 0.45 2.22; N5 -0.36 -1.41 3.20; C6 -0.06 -2.04 4.49; H7 1.03 -2.06 4.65; H8 -0.44 -3.07 4.49; H9 -0.54 -1.47 5.30; C10 -0.62 -2.15 2.13; H11 -0.91 -3.17 2.41; O12 1.06 -2.81 1.32; Cu(s) -0.59 -1.79 0.22; Cu(s) 0.77 -4.18 0.04; Cu(s) 2.11 -1.81 0.09"}}, "notes": ["In RPBE the reactant lies above the free molecule at this structure, so that method's rates here mean little.", "No barrier was sought between the gas and its adsorbed state."], "run_times": ["a search for a fragment's poses with the learned potential PET-MAD (76 atoms): 429 s on 16 vCPUs (Intel Xeon).", "a search for a step's saddles with the learned potential PET-MAD (76 atoms): 1,200 s on 16 vCPUs (AMD EPYC).", "rev-vdW-DF2 search for a saddle and its ends in our DFT code, with the learned potential PET-MAD choosing the steps, 2 runs (76 atoms): 543 to 2,098 s each on 16 vCPUs (AMD EPYC, Intel Xeon).", "rev-vdW-DF2 relaxation of a slab in our DFT code (64 atoms): 33 s on 16 vCPUs (AMD EPYC).", "rev-vdW-DF2 single point on a slab in our DFT code, with a search for lower electronic states, 3 runs (64 to 76 atoms): 22 to 346 s each on 16 vCPUs (AMD EPYC).", "r²SCAN+rVV10 single point on a slab in our DFT code, with a search for lower electronic states, 2 runs (64 to 76 atoms): 173 to 210 s each on 16 vCPUs (AMD EPYC).", "optB88-vdW single point on a slab in our DFT code, with a search for lower electronic states, 2 runs (64 to 76 atoms): 73 to 120 s each on 16 vCPUs (Intel Xeon).", "RPBE single point on a slab in our DFT code, with a search for lower electronic states, 2 runs (64 to 76 atoms): 43 to 50 s each on 16 vCPUs (AMD EPYC).", "searches for saddles and their ends with a learned potential, and not DFT (76 atoms): 19 s on one shared H100.", "rev-vdW-DF2 force constants of an adsorbate by finite differences in our DFT code, 2 runs (76 atoms): 935 to 1,543 s each on 16 vCPUs (Intel Xeon)."]}